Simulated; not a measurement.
{"formula": "YMgInS4", "space_group": "Imma", "property": "point defect", "of": {"defect": "Y on In's site"}, "method": {"name": "HSE06 supercell at one k-point, with the atoms held where r²SCAN left them after a search in PBEsol, and corrected for its size", "program": "VASP 6.6.1, with our DFT code for the band gap and the permittivities, and pydefect 0.10.1 for the correction"}, "notes": ["Charges from +2 to −2 were calculated, in a supercell of 56 atoms whose images lie 11.0 Å apart. There, at one mean-value k-point, away from Γ, VASP relaxed 17 defect structures with PBEsol, and then, with r²SCAN, the best at each charge that the defect held. A relaxation stops, often at its first step in the second functional, once it is predicted to gain under 4 meV more in the first or 8 meV in the second, and that gain is counted. One that runs out of steps may have up to 50 meV left. The size correction (after Kumagai and Oba) uses a static permittivity of 12.4 to 12.7 by axis.", "An electron that might trap itself beside it wasn't sought. This Y has no valence electron left to give once the defect's charge is 0, so at +2 the further holes are on the host's atoms. Only the nearest neighbours are listed, so longer bonds may be left out.", "The remaining notes are on the crystal's structure and ground state.", "The gap in r²SCAN is typically 20 to 30% too narrow, by our tests."], "caution": "Some of these results are doubtful; see the notes after them.", "structure": {"cell": {"a": 7.718, "b": 7.772, "c": 10.917}, "sites": [["Y", "4a", 0, 0, 0], ["Mg", "4c", 0.25, 0.25, 0.25], ["In", "4e", 0, 0.25, 0.6317], ["S", "8h", 0, 0.0213, 0.2485], ["S", "8i", 0.2446, 0.25, 0.0089]], "relaxed_in": "r²SCAN", "starting_structure": "a calculated one from the Alexandria database"}, "values": {"host_band_gap_eV": 1.72, "stable_charges": [2, 0], "further_charges_may_be_stable": true, "transition_levels": [{"charges": "+2/0", "above_valence_band_eV": 0.05, "below_conduction_band_eV": 1.67}]}, "ground_state": {"method": "r²SCAN", "program": "our DFT code", "energy_above_hull_meV_per_atom": 28, "magnetic_order": "none"}, "notes_on_the_results": {"notes": ["VASP then ran HSE06 on two of the defect's structures and on the perfect cell, with the atoms held. Those are the states that were stable in r²SCAN or might become so, and the hybrid hasn't tested any other charge. The valence-band top is the perfect cell's highest level, moved by r²SCAN's step from its k-point to the true top, and the gap of 1.7 eV is HSE06's by our DFT code.", "As the Fermi level rises through the gap, the defect's charge goes from +2 to 0. (+2/0) lies 0.05 eV above the valence-band top and 1.67 eV below the conduction-band bottom. It takes more than one electron at once, and there the charge +1 lies at most 0.05 eV higher (which is what a free hole adds to the charge of 0), so the size of any negative U isn't known. No negative state was found to be stable in the gap.", "Counting from the valence-band top, the study from r²SCAN's energies, in the same gap, has no level in the gap.", "At a charge of 0, it has 4 S at 2.62 Å, where In had 4 S at 2.49 Å. At a charge of +2, it has 4 S at 2.57 to 2.75 Å, where In had 4 S at 2.49 Å, and one S atom has moved 1.0 Å off its site, and two S have formed a bond of 2.11 Å.", "That near the valence-band top, and at so high a charge, (+2/0) may not lie in the gap at all, given the error of the correction for the cell's size."], "on_the_method": {"known_error": "This sort of defect wasn't checked systematically, but donors' levels deeper than 0.1 eV were 0.3 eV from measured ones on average, and anion vacancies' 0.5 eV."}}, "run_times": {"this_property": ["Our DFT code, r²SCAN single point (14 atoms, 3×3×3 k-mesh): 11 s on 4 vCPUs (Intel Xeon).", "Our DFT code, HSE06 single point (14 atoms, 48 k-points): 53 s on 16 vCPUs (Intel Xeon).", "Our DFT code, r²SCAN single point with band energies (14 atoms, 4×4×4 k-mesh, bands at 4 k-points): 18 s on 4 vCPUs (Intel Xeon).", "Our DFT code, r²SCAN DFPT Γ-point phonons, permittivity and Born charges with their ground state (14 atoms, 4×4×4 k-mesh, 5×5×5 k-mesh for the density and further k-points of its own for the field's response): 68 s on 16 vCPUs (AMD EPYC).", "pydefect, finite-size charge corrections, 17 runs: 2 to 3 s each on 4 vCPUs (Intel Xeon), summing to 35 s.", "Its runs, timed or not, include those on the perfect crystal, and the semilocal search for the defect's structures."]}}